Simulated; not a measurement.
{"formula": "BaAgSb", "space_group": "P6_3/mmc", "property": "spin–orbit splittings at the band edges", "method": {"name": "r²SCAN with spin–orbit coupling", "program": "dft", "known_error": "In our tests on 11 semiconductors with no atom heavier than tellurium, r²SCAN's split-off energies were typically 5% under the measured ones (in Carrier and Wei, arXiv:cond-mat/0403409), while its gaps are usually too narrow, and its spin splittings have had only one test against measurement (Sakano et al., arXiv:1205.3005)."}, "notes": ["The bands, and so the gap, were made self-consistent with spin–orbit coupling, with no atom moved.", "The crystal has an inversion, which with time reversal keeps every level twofold, so no band's spins are split.", "The remaining notes are on the crystal's structure and ground state.", "With spin–orbit coupling a gap in r²SCAN+rVV10 is usually too narrow, so it needn't be nearer the real one than the gap without."], "caution": "The crystal's structure or ground state is in some doubt; see the notes after the results.", "values": {"r²SCAN_gap_without_the_coupling_eV": 0.28, "r²SCAN_gap_with_the_coupling_eV": 0.13, "valence_top_at": "Γ", "conduction_bottom_at": "M", "valence_spin_splitting_meV": 0, "valence_spin_splitting_coefficient_α_eV_Å": 0, "conduction_spin_splitting_meV": 0, "conduction_spin_splitting_coefficient_α_eV_Å": 0}, "structure": {"cell": {"a": 4.842, "c": 9.206}, "sites": [["Ba", "2a", 0, 0, 0], ["Ag", "2c", "1/3", "2/3", 0.25], ["Sb", "2d", "1/3", "2/3", 0.75]], "relaxed_in": "r²SCAN+rVV10", "starting_structure": "a calculated one from the Materials Project"}, "ground_state": {"method": "r²SCAN+rVV10", "program": "dft", "energy_above_hull_meV_per_atom": 0, "magnetic_order": "none"}, "notes_on_the_results": {"notes": ["Without the coupling, neither edge is a threefold level that lies clear of the other bands, so no split-off energy is given.", "The remaining notes are on the crystal's structure and ground state.", "In r²SCAN+rVV10, a gap as narrow as this crystal's is often half the real one, or less."]}, "run_times": {"this_property": ["r²SCAN single point, 2 runs (6 atoms): 3 s (75 k-points) and 5 s (256 k-points) on 4 vCPUs (AMD EPYC).", "r²SCAN single point with band energies, 3 runs (6 atoms, 196 k-points): from 5 s (bands at 10 k-points) to 9 s (bands at 84 k-points) on 4 vCPUs (AMD EPYC), summing to 20 s.", "r²SCAN+SOC single point with band energies (6 atoms, 108 k-points, with a search for the band edges): 50 s on 16 vCPUs (AMD EPYC).", "Together these used 15 vCPU-minutes."]}}